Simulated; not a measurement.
{"formula": "K3Na2TlBr6", "space_group": "C2/m", "property": "spin–orbit splittings at the band edges", "method": {"name": "r²SCAN with spin–orbit coupling", "program": "dft", "known_error": "In our tests on 11 semiconductors with no atom heavier than tellurium, r²SCAN's split-off energies were typically 5% under the measured ones (in Carrier and Wei, arXiv:cond-mat/0403409), while its gaps are usually too narrow, and its spin splittings have had only one test against measurement (Sakano et al., arXiv:1205.3005)."}, "notes": ["The bands, and so the gap, were made self-consistent with spin–orbit coupling, with no atom moved.", "The crystal has an inversion, which with time reversal keeps every level twofold, so no band's spins are split.", "Coordinates of k are in the reciprocal axes of the conventional cell.", "The remaining notes are on the crystal's structure and ground state.", "Without spin–orbit coupling, the gap in r²SCAN+rVV10 of a halide of Tl or Pb is typically about 10% too narrow.", "With spin–orbit coupling a gap in r²SCAN+rVV10 is usually too narrow, so it needn't be nearer the real one than the gap without."], "values": {"r²SCAN_gap_without_the_coupling_eV": 4.14, "r²SCAN_gap_with_the_coupling_eV": 3.86, "valence_top_at": "zone-boundary point k = (0, 0, 0.5)", "conduction_bottom_at": "zone-boundary point k = (1, 0, −0.5)", "valence_spin_splitting_meV": 0, "valence_spin_splitting_coefficient_α_eV_Å": 0, "conduction_spin_splitting_meV": 0, "conduction_spin_splitting_coefficient_α_eV_Å": 0}, "structure": {"cell": {"a": 19.481, "b": 4.481, "c": 9.043, "beta": 102.61}, "sites": [["K", "2a", 0, 0, 0], ["K", "4i", 0.3381, 0, 0.6651], ["Na", "4i", 0.3287, 0, 0.1581], ["Tl", "2c", 0, 0, 0.5], ["Br", "4i", 0.1705, 0, 0.6075], ["Br", "4i", 0.1717, 0, 0.0728], ["Br", "4i", 0.4888, 0, 0.2383]], "relaxed_in": "r²SCAN+rVV10", "starting_structure": "a calculated one from the Alexandria database"}, "ground_state": {"method": "r²SCAN+rVV10", "program": "dft", "energy_above_hull_meV_per_atom": 26, "magnetic_order": "none"}, "notes_on_the_results": {"notes": ["Without the coupling, neither edge is a threefold level that lies clear of the other bands, so no split-off energy is given."]}, "run_times": {"this_property": ["r²SCAN single point, 2 runs (12 atoms): 10 s (24 k-points) and 26 s (108 k-points) on 4 vCPUs (Intel Xeon).", "r²SCAN single point with band energies (12 atoms, 24 k-points, bands at 79 k-points): 7 s on 16 vCPUs (Intel Xeon).", "r²SCAN single point with band energies (12 atoms, 24 k-points, bands at 21 k-points): 14 s on 4 vCPUs (Intel Xeon).", "r²SCAN+SOC single point with band energies (12 atoms, 24 k-points, with a search for the band edges over many further k-points): 10 s on 16 vCPUs (Intel Xeon).", "Together these used 7.9 vCPU-minutes."]}}